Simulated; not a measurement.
{"formula": "Na2PbO3", "space_group": "C2/m", "property": "band gap", "method": {"name": "HSE06, without phonons or spin–orbit coupling, but for the values that name the coupling", "program": "dft", "known_error": "In our tests on 150 semiconductors to which it gave 1 to 4 eV, HSE06 missed the measured gap by 0.3 eV on average, and was up to about 1 eV too narrow in ionic ones."}, "notes": ["The change that spin–orbit coupling makes to the gap is from HSE06 made self-consistent with it.", "Coordinates of k are in the reciprocal axes of the conventional cell."], "structure": {"cell": {"a": 5.734, "b": 9.918, "c": 5.816, "beta": 109.4}, "sites": [["Na", "2a", 0, 0, 0], ["Na", "2d", 0, 0.5, 0.5], ["Na", "4g", 0, 0.3409, 0], ["Pb", "4h", 0, 0.1672, 0.5], ["O", "4i", 0.2155, 0, 0.7239], ["O", "8j", 0.2441, 0.18, 0.2772]], "relaxed_in": "r²SCAN", "starting_structure": "a calculated one from the Open Quantum Materials Database"}, "values": {"band_gap_eV": 2.58, "gap_type": "indirect", "valence_top_at": "zone-boundary point k = (0, 0, 0.5)", "conduction_bottom_at": "Γ", "least_direct_gap_eV": 2.68, "least_direct_gap_at": "Γ", "band_gap_with_spin_orbit_eV": 2.59, "least_direct_gap_with_spin_orbit_eV": 2.68}, "ground_state": {"method": "r²SCAN", "program": "dft", "energy_above_hull_meV_per_atom": 0, "band_gap_eV": 1.79, "band_gap_with_spin_orbit_eV": 1.78, "magnetic_order": "none"}, "run_times": {"this_property": ["HSE06 single point with band energies, 2 runs (12 atoms): 12 s (3×3×3 k-mesh, bands at 1 k-point) and 20 s (63 k-points, bands at 8 k-points) on 16 vCPUs (Intel Xeon).", "HSE06+SOC single point with band energies (12 atoms, 3×3×3 k-mesh, bands at 1 k-point): 56 s on 16 vCPUs (Intel Xeon).", "Together these used 23 vCPU-minutes."]}}